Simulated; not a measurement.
{"material": "MgS/Al₀.₀₆₂₅Ga₀.₉₃₇₅As on Ge(110)", "family": "junctions between semiconductors of different families", "design": {"substrate": "Ge", "face": "110", "first": "MgS", "second": "Al0.0625Ga0.9375As"}, "junction": "MgS/Al₀.₀₆₂₅Ga₀.₉₃₇₅As on Ge(110)", "substrate": "Ge", "face": "110", "method": "VASP. Each layer is strained to the substrate's lattice and relaxed in r²SCAN+rVV10. Its band edges are HSE06's, plus the shift that spin–orbit coupling gives the valence edge in r²SCAN. A superlattice of the two, relaxed in r²SCAN, lines them up. An alloy's conduction edge is the centre of its lowest unfolded valley. Its valence edge comes from the centre of its cell's three top levels, split again by the standard three-band formula, with its parents' calculated splitting under this strain and the cell's own strength of spin–orbit coupling.", "check_against_measurements": {"summary": "Against 14 measured junctions between families, the barrier for holes missed by 0.38 eV on average and by up to 0.75. Ten have germanium or its tin alloy as one side, six of them from one laboratory, and all ten steps came out too large in size. Only two join a III–V to a II–VI, and both came out about 0.2 eV too small. The other two, with silicon and copper chloride, came out 0.6 eV too small, and silicon-rich layers were left out of these rules after that was seen. Ten were measured on (001), where the offset depends on the interface's make-up, and all were calculated on (110). Barriers for electrons missed by 0.34 on average, their changes were no better than predicting none, and the gaps weren't scored.", "properties": {"barrier for holes": {"bar": "missed, with values 0.38 eV off on average against a bar of 0.34, though its error in a change is 0.17 where predicting no change has 0.49", "least_change_taken_as_resolved": "0.65 eV"}}, "failed": {"barrier for electrons": "an error in a change of 0.34 eV, against a bar of 0.17 and 0.33 for predicting no change"}}, "limits": "The atoms are at rest and the interfaces abrupt. Each layer is taken as coherent and uniform, whether or not it could be grown so. This method's gaps are mostly too small, by up to about 0.3 eV in cubic III–V compounds, 0.5 in cubic II–VI ones and 0.9 in ZnO, so it can close a narrow gap that is really open. Real interfaces between families mix and dope each other, which is left out. Against the centre of the top levels in cells of 256 atoms, in r²SCAN without spin–orbit coupling, an alloy's valence edge was mostly within 0.04 eV, but up to 0.12 too low in alloys of very unlike anions, whose highest, partly localised level lay up to 0.18 above it. The small cell also mixes the valleys, so the conduction edge can lie 0.3 eV above the cell's lowest level, and is then uncertain by about 0.1.", "definition": "A barrier is the step in energy that a carrier meets in passing from the first layer into the second, as the mean of the superlattice's two interfaces. For electrons it is the second layer's conduction edge less the first's, and for holes the first layer's valence edge less the second's.", "barriers_eV": {"HSE06": {"electrons": -0.474, "holes": -2.597}, "HSE06 with spin–orbit coupling": {"electrons": -0.474, "holes": -2.681}}, "alignment_as_calculated": "of type I, with both carriers in the second layer, though its smaller barrier is near enough to zero for the method's error to change the type", "first_layer": {"material": "MgS", "cell": "four atoms", "unstrained_a_by_Vegards_law_A": 5.647, "mean_strain_in_plane_percent": 0.05, "strain_along_growth_axis_percent": -0.14, "mean_tensile_stress_in_plane_GPa": -0.1, "mean_bond_lengths_A": {"Mg–S": 2.445}, "band_gap_eV": {"HSE06": 4.556, "HSE06 with spin–orbit coupling": 4.534}, "HSE06_valleys_above_conduction_edge_eV": {"Γ": [0.0], "X": [0.29, 0.29, 0.29], "Δ": [0.49, 0.49, 0.49], "L": [1.71, 1.71, 1.72, 1.72]}, "r2SCAN_splitting_of_top_two_valence_bands_eV": 0.008, "structure_before_relaxing": {"cell_A": [[3.995, 0.0, 0.0], [0.0, 5.65, 0.0], [0.0, 0.0, 3.992]], "symbols": ["Mg", "S", "Mg", "S"], "positions_A": [[0.0, 0.0, 0.998], [0.0, 1.412, 2.994], [1.998, 2.825, 2.994], [1.998, 4.238, 0.998]]}, "structure_after_relaxing": {"cell_A": [[3.995, 0.0, 0.0], [0.0, 5.65, 0.0], [0.0, 0.0, 3.988]], "symbols": ["Mg", "S", "Mg", "S"], "positions_A": [[-0.0, -0.001, 0.997], [0.0, 1.413, 2.991], [1.998, 2.824, 2.991], [1.998, 4.238, 0.997]]}}, "second_layer": {"material": "Al0.0625Ga0.9375As", "cell": "one special quasirandom structure of 32 atoms", "unstrained_a_by_Vegards_law_A": 5.652, "mean_strain_in_plane_percent": -0.04, "strain_along_growth_axis_percent": -0.02, "mean_tensile_stress_in_plane_GPa": -0.1, "mean_bond_lengths_A": {"Al–As": 2.446, "Ga–As": 2.447}, "band_gap_eV": {"HSE06": 1.485, "HSE06 with spin–orbit coupling": 1.378}, "HSE06_valleys_above_conduction_edge_eV": {"Γ": [0.0], "L": [0.32, 0.32, 0.32, 0.32], "Δ": [0.55, 0.55, 0.55], "X": [0.57, 0.57, 0.57]}, "splitting_of_top_two_valence_bands_from_its_parents_under_this_strain_eV": 0.003, "small_cells_own_highest_level_above_the_valence_edge_eV": -0.001, "structure_before_relaxing": {"cell_A": [[7.99, 0.0, 0.0], [0.0, 11.3, 0.0], [0.0, 0.0, 7.995]], "symbols": ["Al", "As", "Ga", "As", "Ga", "As", "Ga", "As", "Ga", "As", "Ga", "As", "Ga", "As", "Ga", "As", "Ga", "As", "Ga", "As", "Ga", "As", "Ga", "As", "Ga", "As", "Ga", "As", "Ga", "As", "Ga", "As"], "positions_A": [[0.0, 0.0, 0.999], [0.0, 1.412, 2.998], [1.998, 2.825, 2.998], [1.998, 4.238, 0.999], [0.0, 0.0, 4.997], [0.0, 1.412, 6.995], [1.998, 2.825, 6.995], [1.998, 4.238, 4.997], [0.0, 5.65, 0.999], [0.0, 7.062, 2.998], [1.998, 8.475, 2.998], [1.998, 9.888, 0.999], [0.0, 5.65, 4.997], [0.0, 7.062, 6.995], [1.998, 8.475, 6.995], [1.998, 9.888, 4.997], [3.995, 0.0, 0.999], [3.995, 1.412, 2.998], [5.993, 2.825, 2.998], [5.993, 4.238, 0.999], [3.995, 0.0, 4.997], [3.995, 1.412, 6.995], [5.993, 2.825, 6.995], [5.993, 4.238, 4.997], [3.995, 5.65, 0.999], [3.995, 7.062, 2.998], [5.993, 8.475, 2.998], [5.993, 9.888, 0.999], [3.995, 5.65, 4.997], [3.995, 7.062, 6.995], [5.993, 8.475, 6.995], [5.993, 9.888, 4.997]]}, "structure_after_relaxing": {"cell_A": [[7.99, 0.0, 0.0], [0.0, 11.3, 0.0], [0.0, 0.0, 7.991]], "symbols": ["Al", "As", "Ga", "As", "Ga", "As", "Ga", "As", "Ga", "As", "Ga", "As", "Ga", "As", "Ga", "As", "Ga", "As", "Ga", "As", "Ga", "As", "Ga", "As", "Ga", "As", "Ga", "As", "Ga", "As", "Ga", "As"], "positions_A": [[-0.0, 0.0, 0.999], [0.0, 1.413, 2.995], [1.998, 2.826, 2.999], [1.998, 4.237, 0.999], [0.0, 0.003, 4.995], [-0.0, 1.413, 6.994], [1.998, 2.826, 6.99], [1.999, 4.24, 4.994], [0.0, 5.65, 0.999], [-0.0, 7.062, 2.997], [1.999, 8.474, 2.997], [1.996, 9.888, 0.999], [-0.0, 5.65, 4.994], [0.0, 7.062, 6.992], [1.999, 8.474, 6.992], [1.997, 9.888, 4.995], [3.995, -0.003, 0.999], [3.995, 1.412, 2.997], [5.993, 2.826, 2.999], [5.993, 4.237, 0.999], [3.995, -0.0, 4.994], [3.995, 1.412, 6.992], [5.993, 2.826, 6.99], [5.991, 4.239, 4.994], [3.995, 5.65, 0.999], [3.995, 7.061, 2.998], [5.991, 8.474, 2.997], [5.994, 9.888, 0.999], [3.995, 5.65, 4.994], [3.995, 7.061, 6.991], [5.991, 8.474, 6.992], [5.993, 9.888, 4.995]]}}, "superlattice_before_relaxing": {"cell_A": [[7.99, 0.0, 0.0], [0.0, 11.3, 0.0], [0.0, 0.0, 31.933]], "symbols": ["Mg", "S", "Mg", "S", "Mg", "S", "Mg", "S", "Mg", "S", "Mg", "S", "Mg", "S", "Mg", "S", "Mg", "S", "Mg", "S", "Mg", "S", "Mg", "S", "Mg", "S", "Mg", "S", "Mg", "S", "Mg", "S", "Mg", "S", "Mg", "S", "Mg", "S", "Mg", "S", "Mg", "S", "Mg", "S", "Mg", "S", "Mg", "S", "Mg", "S", "Mg", "S", "Mg", "S", "Mg", "S", "Mg", "S", "Mg", "S", "Mg", "S", "Mg", "S", "Al", "As", "Ga", "As", "Ga", "As", "Ga", "As", "Ga", "As", "Ga", "As", "Ga", "As", "Ga", "As", "Ga", "As", "Ga", "As", "Ga", "As", "Ga", "As", "Ga", "As", "Ga", "As", "Ga", "As", "Ga", "As", "Al", "As", "Ga", "As", "Ga", "As", "Ga", "As", "Ga", "As", "Ga", "As", "Ga", "As", "Ga", "As", "Ga", "As", "Ga", "As", "Ga", "As", "Ga", "As", "Ga", "As", "Ga", "As", "Ga", "As", "Ga", "As"], "positions_A": [[7.99, 11.299, 0.997], [7.99, 1.413, 2.991], [1.998, 2.824, 2.991], [1.998, 4.238, 0.997], [7.99, 11.299, 4.984], [7.99, 1.413, 6.978], [1.998, 2.824, 6.978], [1.998, 4.238, 4.984], [7.99, 11.299, 8.972], [7.99, 1.413, 10.966], [1.998, 2.824, 10.966], [1.998, 4.238, 8.972], [7.99, 11.299, 12.96], [7.99, 1.413, 14.953], [1.998, 2.824, 14.953], [1.998, 4.238, 12.96], [7.99, 5.649, 0.997], [7.99, 7.063, 2.991], [1.998, 8.474, 2.991], [1.998, 9.888, 0.997], [7.99, 5.649, 4.984], [7.99, 7.063, 6.978], [1.998, 8.474, 6.978], [1.998, 9.888, 4.984], [7.99, 5.649, 8.972], [7.99, 7.063, 10.966], [1.998, 8.474, 10.966], [1.998, 9.888, 8.972], [7.99, 5.649, 12.96], [7.99, 7.063, 14.953], [1.998, 8.474, 14.953], [1.998, 9.888, 12.96], [3.995, 11.299, 0.997], [3.995, 1.413, 2.991], [5.993, 2.824, 2.991], [5.993, 4.238, 0.997], [3.995, 11.299, 4.984], [3.995, 1.413, 6.978], [5.993, 2.824, 6.978], [5.993, 4.238, 4.984], [3.995, 11.299, 8.972], [3.995, 1.413, 10.966], [5.993, 2.824, 10.966], [5.993, 4.238, 8.972], [3.995, 11.299, 12.96], [3.995, 1.413, 14.953], [5.993, 2.824, 14.953], [5.993, 4.238, 12.96], [3.995, 5.649, 0.997], [3.995, 7.063, 2.991], [5.993, 8.474, 2.991], [5.993, 9.888, 0.997], [3.995, 5.649, 4.984], [3.995, 7.063, 6.978], [5.993, 8.474, 6.978], [5.993, 9.888, 4.984], [3.995, 5.649, 8.972], [3.995, 7.063, 10.966], [5.993, 8.474, 10.966], [5.993, 9.888, 8.972], [3.995, 5.649, 12.96], [3.995, 7.063, 14.953], [5.993, 8.474, 14.953], [5.993, 9.888, 12.96], [0.0, 0.0, 16.949], [0.0, 1.413, 18.946], [1.998, 2.826, 18.949], [1.998, 4.237, 16.949], [0.0, 0.003, 20.945], [7.99, 1.413, 22.944], [1.998, 2.826, 22.94], [1.999, 4.24, 20.945], [0.0, 5.65, 16.949], [7.99, 7.062, 18.947], [1.999, 8.474, 18.947], [1.996, 9.888, 16.949], [7.99, 5.65, 20.945], [0.0, 7.062, 22.943], [1.999, 8.474, 22.943], [1.997, 9.888, 20.945], [3.995, 11.297, 16.949], [3.995, 1.412, 18.947], [5.993, 2.826, 18.949], [5.993, 4.237, 16.949], [3.995, 11.3, 20.945], [3.995, 1.412, 22.943], [5.993, 2.826, 22.94], [5.991, 4.239, 20.945], [3.995, 5.65, 16.949], [3.995, 7.061, 18.948], [5.991, 8.474, 18.947], [5.994, 9.888, 16.949], [3.995, 5.65, 20.945], [3.995, 7.061, 22.942], [5.991, 8.474, 22.943], [5.993, 9.888, 20.945], [0.0, 0.0, 24.94], [0.0, 1.413, 26.937], [1.998, 2.826, 26.94], [1.998, 4.237, 24.94], [0.0, 0.003, 28.936], [7.99, 1.413, 30.935], [1.998, 2.826, 30.932], [1.999, 4.24, 28.936], [0.0, 5.65, 24.94], [7.99, 7.062, 26.938], [1.999, 8.474, 26.938], [1.996, 9.888, 24.94], [7.99, 5.65, 28.936], [0.0, 7.062, 30.934], [1.999, 8.474, 30.934], [1.997, 9.888, 28.936], [3.995, 11.297, 24.94], [3.995, 1.412, 26.938], [5.993, 2.826, 26.94], [5.993, 4.237, 24.94], [3.995, 11.3, 28.936], [3.995, 1.412, 30.934], [5.993, 2.826, 30.932], [5.991, 4.239, 28.936], [3.995, 5.65, 24.94], [3.995, 7.061, 26.939], [5.991, 8.474, 26.938], [5.994, 9.888, 24.94], [3.995, 5.65, 28.936], [3.995, 7.061, 30.933], [5.991, 8.474, 30.934], [5.993, 9.888, 28.936]]}, "superlattice_after_relaxing": {"cell_A": [[7.99, 0.0, 0.0], [0.0, 11.3, 0.0], [0.0, 0.0, 31.933]], "symbols": ["Mg", "S", "Mg", "S", "Mg", "S", "Mg", "S", "Mg", "S", "Mg", "S", "Mg", "S", "Mg", "S", "Mg", "S", "Mg", "S", "Mg", "S", "Mg", "S", "Mg", "S", "Mg", "S", "Mg", "S", "Mg", "S", "Mg", "S", "Mg", "S", "Mg", "S", "Mg", "S", "Mg", "S", "Mg", "S", "Mg", "S", "Mg", "S", "Mg", "S", "Mg", "S", "Mg", "S", "Mg", "S", "Mg", "S", "Mg", "S", "Mg", "S", "Mg", "S", "Al", "As", "Ga", "As", "Ga", "As", "Ga", "As", "Ga", "As", "Ga", "As", "Ga", "As", "Ga", "As", "Ga", "As", "Ga", "As", "Ga", "As", "Ga", "As", "Ga", "As", "Ga", "As", "Ga", "As", "Ga", "As", "Al", "As", "Ga", "As", "Ga", "As", "Ga", "As", "Ga", "As", "Ga", "As", "Ga", "As", "Ga", "As", "Ga", "As", "Ga", "As", "Ga", "As", "Ga", "As", "Ga", "As", "Ga", "As", "Ga", "As", "Ga", "As"], "positions_A": [[7.99, 11.182, 1.029], [7.99, 1.266, 3.038], [1.998, 2.664, 2.983], [1.998, 4.107, 0.99], [7.99, 11.149, 5.013], [7.99, 1.272, 6.997], [1.998, 2.682, 6.97], [1.998, 4.09, 4.973], [7.99, 11.156, 8.986], [7.99, 1.265, 10.986], [1.998, 2.673, 10.941], [1.997, 4.097, 8.96], [7.99, 11.13, 12.967], [7.99, 1.284, 14.968], [2.008, 2.717, 14.927], [1.996, 4.092, 12.917], [7.99, 5.533, 1.028], [7.99, 6.916, 3.037], [1.998, 8.314, 2.983], [1.998, 9.757, 0.99], [7.99, 5.499, 5.013], [7.99, 6.923, 6.996], [1.998, 8.332, 6.971], [1.998, 9.74, 4.974], [7.99, 5.507, 8.985], [7.99, 6.915, 10.982], [1.998, 8.323, 10.943], [1.998, 9.747, 8.961], [7.99, 5.492, 12.973], [7.99, 6.936, 14.963], [2.001, 8.36, 14.934], [1.999, 9.74, 12.919], [3.995, 11.182, 1.028], [3.995, 1.266, 3.037], [5.993, 2.664, 2.983], [5.993, 4.107, 0.99], [3.995, 11.148, 5.012], [3.995, 1.272, 6.995], [5.993, 2.682, 6.97], [5.993, 4.09, 4.973], [3.995, 11.156, 8.984], [3.995, 1.265, 10.981], [5.992, 2.673, 10.941], [5.993, 4.097, 8.96], [3.995, 11.138, 12.969], [3.995, 1.282, 14.959], [5.982, 2.717, 14.927], [5.994, 4.092, 12.917], [3.995, 5.532, 1.028], [3.995, 6.916, 3.037], [5.993, 8.314, 2.983], [5.993, 9.757, 0.99], [3.995, 5.499, 5.013], [3.995, 6.923, 6.996], [5.993, 8.332, 6.971], [5.993, 9.74, 4.974], [3.995, 5.506, 8.984], [3.995, 6.915, 10.982], [5.993, 8.323, 10.943], [5.993, 9.747, 8.961], [3.995, 5.489, 12.972], [3.995, 6.932, 14.961], [5.99, 8.36, 14.934], [5.992, 9.74, 12.919], [0.0, 0.094, 16.968], [-0.0, 1.577, 18.915], [1.995, 2.997, 18.952], [1.998, 4.339, 16.924], [-0.0, 0.162, 20.92], [7.99, 1.566, 22.928], [1.997, 2.981, 22.947], [1.999, 4.395, 20.953], [0.0, 5.713, 17.021], [7.99, 7.233, 18.93], [1.996, 8.655, 18.942], [1.986, 10.0, 16.918], [7.99, 5.807, 20.928], [-0.0, 7.218, 22.93], [1.999, 8.63, 22.947], [1.997, 10.045, 20.952], [3.995, 11.352, 17.018], [3.995, 1.581, 18.927], [5.995, 2.998, 18.951], [5.992, 4.34, 16.924], [3.995, 11.457, 20.927], [3.995, 1.567, 22.929], [5.993, 2.981, 22.947], [5.991, 4.395, 20.953], [3.995, 5.714, 17.022], [3.995, 7.237, 18.93], [5.994, 8.655, 18.942], [6.004, 10.0, 16.917], [3.995, 5.809, 20.926], [3.995, 7.218, 22.929], [5.992, 8.63, 22.947], [5.994, 10.045, 20.952], [-0.0, 0.155, 24.929], [-0.0, 1.568, 26.925], [1.998, 2.983, 26.956], [1.998, 4.391, 24.95], [0.0, 0.178, 28.934], [7.99, 1.511, 30.966], [1.997, 2.884, 30.863], [1.998, 4.407, 28.953], [-0.0, 5.804, 24.928], [7.99, 7.217, 26.926], [1.999, 8.63, 26.954], [1.995, 10.042, 24.95], [7.99, 5.826, 28.932], [-0.0, 7.161, 30.963], [1.998, 8.535, 30.862], [1.997, 10.057, 28.952], [3.995, 11.452, 24.928], [3.995, 1.567, 26.925], [5.993, 2.983, 26.956], [5.993, 4.391, 24.95], [3.995, 11.475, 28.933], [3.995, 1.511, 30.964], [5.993, 2.884, 30.863], [5.993, 4.407, 28.953], [3.995, 5.804, 24.928], [3.995, 7.215, 26.927], [5.991, 8.63, 26.954], [5.995, 10.042, 24.95], [3.995, 5.825, 28.934], [3.995, 7.162, 30.964], [5.993, 8.535, 30.862], [5.993, 10.057, 28.952]]}, "run_times": ["r²SCAN+rVV10 relaxation of a strained layer in VASP, 2 runs (4 to 32 atoms): 58 to 646 s each on 16 vCPUs (AMD EPYC, Intel Xeon).", "r²SCAN and HSE06 levels of a strained layer in VASP, 2 runs (4 to 32 atoms): 86 to 1,694 s each on 16 vCPUs (AMD EPYC).", "r²SCAN levels of a strained layer, without and with spin–orbit coupling, in VASP, 2 runs (4 to 32 atoms): 33 to 830 s each on 16 vCPUs (AMD EPYC, Intel Xeon).", "r²SCAN relaxation of the superlattice in VASP (128 atoms): 2,902 s on 60 vCPUs (AMD EPYC)."]}